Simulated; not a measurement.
{"material": "perovskite SrHfO₃, as a (001) film at −1% biaxial strain", "wanted": "its permittivity, soft modes and gap, as a capacitor's dielectric", "series": ["perovskite SrMO₃, as a (001) film at −1% biaxial strain: M changes", "perovskite SrHfO₃, as a (001) film under biaxial strain: the strain changes", "perovskite AHfO₃, as a (001) film at −1% biaxial strain: A changes"], "method": "Plane-wave PAW DFT in VASP 6.6.1 (a patched build, r10), at 0 K and without spin, in a neutral periodic cell, Sr₄Hf₄O₁₂. It has a cutoff of 600 eV, mostly the GW potentials, a correction for Pulay stress, and 16 k-points, moved a quarter of a step off Γ. The learned potential PET-MAD searched for distortions from 34 shaken starts, in 2 orientations, and PBEsol relaxed its lowest 2 minima and went on from the lowest. Each functional relaxed the atoms and the lattice itself, and went on downhill wherever a vibration at Γ was unstable, alone or with a strain, whose stiffness was taken from the learned potential. So only distortions with this cell's period were tried. The film is a bulk cell with no surfaces, which can stretch and shear out of its plane. Its strain is counted from the stress-free cell's lattice in the same functional, made cubic at its own volume, and is positive in tension. Force constants are by central differences: along all 57 directions in PBEsol, and along the soft and polar ones (12 in r²SCAN+rVV10 and 11 in the LDA) in the others, with PBEsol's between the rest. Optical permittivities and Born charges are by perturbation theory, which VASP doesn't have for meta-GGAs. So each permittivity that is labelled r²SCAN+rVV10 has that functional's structure and forces, but PBEsol's optical part and Born charges on that structure. For fields of 1 MV/cm, the atoms are relaxed at fixed strain under the field's forces on their zero-field Born charges, with the symmetry that the field leaves. Gaps are on a finer mesh through Γ. A hybrid's is for the r²SCAN+rVV10 structure, as PBEsol's gap there plus the hybrid's change from it on a coarse mesh. The dielectric-dependent hybrid is PBE0 with its share of exact exchange set to 1 over PBEsol's mean optical permittivity there.", "definitions": "Permittivities are relative and at fixed strain, for one domain with classical ions at 0 K, and have no part from moving walls, hopping defects or carriers. a, b and c are the conventional axes of the ideal perovskite structure, as this cell deforms them. Where it shears them, values along a, b and c are along the three perpendicular directions that lie nearest to them. A mean is a third of the trace. A numerical range is for every force constant being 0.1 eV/Å² stiffer or softer, and a permittivity is given as over a value where a direction that carries a dipole is too flat to resolve. The permittivity between two fields is the change in electric displacement over the change in field, each applied to the relaxed cell. An axis's soft mode is the lowest transverse vibration that gives at least a tenth of the ions' permittivity along it, or else the one that gives most. Where several give about a tenth, a slight change in the forces can change which that is. Even with no strain, a film's plane can split equal vibrations, and so their share. A negative frequency is an imaginary one. A polar distortion is one that allows a polarisation which the ions on their ideal sites wouldn't, and may be only a dopant's off-centring. Shifts are from the nearest ideal sites, less the anions' mean shift. Their polarisation has no part from the electrons, and includes that of the atoms that move around a dopant or vacancy, which isn't ferroelectricity. Space groups hold within 0.012 Å, and coordinations are Hoppe's effective ones. A cell's framework is the bonds of the cations on Hf's sites, up to 1.3 times each one's mean length. The cell counts as its phase while it keeps most of the ideal framework's bonds, gains few others, and keeps roughly its shape, so it may be tilted, distorted, or rebuilt around a dopant.", "known_errors": ["Against measurements, where the first method is judged by marks that were set beforehand. In these checks alone, a cell with any polar distortion counts as having a 1/ε of 0, since none of the measured crystals is ferroelectric.", "1/ε of zirconates, hafnates, scandates and like perovskites at room temperature, in r²SCAN+rVV10, PBEsol and the LDA: 22 values are off by a mean 10%, 13% and 11%, or with signs −2.5%, −8% and −2.3% (mark 20%). That passes.", "1/ε between undoped oxides or their axes, in r²SCAN+rVV10, PBEsol and the LDA: 20 changes are off by 23%, 24% and 26% of their mean size (mark 50%); the sign is right in 20, 20 and 20 of 20 (mark 80%). That passes. Scored again afterwards, with each polar cell's own permittivity: 20 changes are off by 24%, 26% and 26% of their mean size; the sign is right in 20, 19 and 20 of 20.", "Anatase's soft mode under strain, with no measurement on strained rutile, in r²SCAN+rVV10, PBEsol and the LDA: 3 changes are off by 113%, 121% and 62% of their mean size (mark 50%); the sign is right in 3, 3 and 3 of 3 (mark 100%). That misses.", "The permittivity in a field has no check against measurements for such oxides.", "Undoped oxides' soft modes at room temperature, in r²SCAN+rVV10, PBEsol and the LDA: 11 values are off by a mean 17%, 27% and 15%, or with signs −14%, −27% and −9% (mark 15%). That misses.", "Lattice constants from rutile to RuO₂, IrO₂ and SnO₂, in r²SCAN+rVV10, PBEsol and the LDA: 6 changes are off by 10%, 17% and 16% of their mean size (mark 20%); the sign is right in 6, 6 and 6 of 6 (mark 100%). That passes.", "Undoped oxides' lattice constants at room temperature, in r²SCAN+rVV10, PBEsol and the LDA: 12 values are off by a mean 0.2%, 0.3% and 1.2%, or with signs −0.2%, −0.3% and −1.2% (mark 0.5%). That passes.", "Undoped oxides' optical permittivity, which for the first method is PBEsol's on its structure, in r²SCAN+rVV10, PBEsol and the LDA: 7 values are off by a mean 15%, 16% and 15%, or with signs 15%, 16% and 15% (mark 10%). That misses.", "Undoped oxides' gaps, mostly optical ones, in HSE06, the dielectric-dependent hybrid, r²SCAN+rVV10, PBEsol and the LDA: 18 values are off by a mean 8%, 6%, 29%, 42% and 40%, or with signs −2.6%, 3.0%, −29%, −42% and −40% (mark 10%); 11 changes are off by 38%, 20%, 38%, 48% and 43% of their mean size (mark 50%); the sign is right in 10, 11, 10, 9 and 10 of 11 (mark 80%). That passes.", "A ferroelectric cell's permittivity is that of one frozen domain. So a dopant or strain that makes it more polar can lower it here, and yet raise it at room temperature, by bringing the Curie point nearer. No such permittivity has a check against measurements.", "A finer k-mesh moved a soft mode's force constant by up to 0.1 eV/Å² in rutile, anatase and SrTiO₃, which is about 3% of a permittivity of 100, and 30% of one of 1,000. Equivalent axes can differ by as much. Four cases were repeated whole on finer meshes, which moved their gaps by under 1%.", "In the first 63 repeats in Quantum ESPRESSO, with other potentials, PBEsol's 1/ε differed by a median 3%. Soft crystals differed more: KTaO₃'s permittivity was about 330 here and 2,500 there, and BaO's 109 and 75.", "The learned potential slightly favours polar forms. Of the first 135 cells that were searched again from another seed, two ended lower, by 1 and 4 meV per formula unit. "], "static_permittivity_normal_to_the_film": {"r²SCAN+rVV10": 28.9, "PBEsol": 31.3, "LDA": 29.1}, "static_permittivity_along_a_b_c": {"r²SCAN+rVV10": [24.2, 25.4, 28.9], "PBEsol": [25.6, 28.0, 31.3], "LDA": [23.9, 26.6, 29.2]}, "mean_static_permittivity": {"r²SCAN+rVV10": 26.2, "PBEsol": 28.3, "LDA": 26.5}, "principal_static_permittivities": {"r²SCAN+rVV10": [23.2, 25.4, 29.9], "PBEsol": [24.9, 28.0, 32.0], "LDA": [23.4, 26.6, 29.7]}, "optical_permittivity_along_a_b_c": {"PBEsol on the r²SCAN+rVV10 structure": [4.44, 4.42, 4.46], "PBEsol": [4.44, 4.42, 4.47], "LDA": [4.47, 4.44, 4.49]}, "normal to the film": {"static_permittivity's_numerical_range": {"r²SCAN+rVV10": [28.4, 29.6], "PBEsol": [30.6, 32.1], "LDA": [28.6, 29.8]}, "permittivity_between_fields_of_±1_MV_per_cm": {"r²SCAN+rVV10": 28.8, "PBEsol": 31.4, "LDA": 29.3}, "polarisation_gained_in_each_field_uC_per_cm2": {"r²SCAN+rVV10": [2.46, 2.46], "PBEsol": [2.69, 2.69], "LDA": [2.5, 2.5]}, "energy_stored_in_each_field_J_per_cm3": {"r²SCAN+rVV10": [1.23, 1.23], "PBEsol": [1.35, 1.35], "LDA": [1.26, 1.26]}}, "soft_mode_along_a_b_c_per_cm": {"r²SCAN+rVV10": [138, 137, 200], "PBEsol": [136, 129, 170], "LDA": [145, 135, 174]}, "its_share_of_the_ions'_permittivity": {"r²SCAN+rVV10": [0.16, 0.21, 0.34], "PBEsol": [0.15, 0.22, 0.13], "LDA": [0.11, 0.21, 0.16]}, "the_cell's_lowest_and_highest_optical_vibration_per_cm": {"PBEsol": [84, 822]}, "gap_eV": {"r²SCAN+rVV10": 4.8, "PBEsol": 4.19, "LDA": 4.15, "HSE06": 5.89, "dielectric-dependent hybrid": 6.41}, "dielectric-dependent_hybrid's_share_of_exact_exchange": 0.225, "space_group": {"r²SCAN+rVV10": "P2_1/m", "PBEsol": "P2_1/m", "LDA": "P2_1/m"}, "a_b_c_A": {"r²SCAN+rVV10": [4.035, 4.035, 4.106], "PBEsol": [4.031, 4.031, 4.101], "LDA": [3.996, 3.996, 4.068]}, "angles_deg": {"r²SCAN+rVV10": [90.0, 90.2, 90.0], "PBEsol": [90.0, 90.4, 90.0], "LDA": [90.0, 90.4, 90.0]}, "volume_per_formula_unit_A3": {"r²SCAN+rVV10": 66.84, "PBEsol": 66.63, "LDA": 64.96}, "mean_polar_shift_of_Hf_along_a_b_c_A": {"r²SCAN+rVV10": [0.0, 0.0, 0.0], "PBEsol": [0.0, 0.0, 0.0], "LDA": [0.0, 0.0, 0.0]}, "mean_angle_at_the_anions_that_join_octahedra_deg": {"r²SCAN+rVV10": 157.0, "PBEsol": 155.9, "LDA": 155.1}, "as_a_film": {"normal_along_a_b_c": [0.0, 0.0, 1.0], "mean_stress_in_the_plane_GPa": {"r²SCAN+rVV10": -3.4, "PBEsol": -3.3, "LDA": -3.5}, "energy_over_the_stress-free_cell_meV_per_formula_unit": {"r²SCAN+rVV10": 14.0, "PBEsol": 13.2, "LDA": 13.6}}, "what_explains_them_in_r²SCAN+rVV10": {"by_element": {"Sr": {"mean_bond_A": 2.668, "shortest_bond_A": 2.489, "coordination": 8.1, "largest_shift_A": 0.16, "mean_PBEsol_born_charge_along_a_b_c_e": [2.51, 2.46, 2.56]}, "Hf": {"mean_bond_A": 2.071, "shortest_bond_A": 2.062, "coordination": 6.0, "largest_shift_A": 0.0, "mean_PBEsol_born_charge_along_a_b_c_e": [5.74, 5.75, 5.66]}, "O": {"largest_shift_A": 0.44, "mean_PBEsol_born_charge_along_a_b_c_e": [-2.75, -2.74, -2.74]}}, "framework's_bonds": {"ideal": 24, "lost": 0, "new": 0}, "valence_edge": {"over_the_mean_potential_at_the_oxygen_cores_eV": 121.5, "elements'_shares": {"O": 0.93, "Hf": 0.05}}, "conduction_edge": {"over_the_mean_potential_at_the_oxygen_cores_eV": 126.3, "elements'_shares": {"Hf": 0.83, "Sr": 0.11, "O": 0.06}}}, "changes": {"from": "perovskite SrHfO₃, as a (001) film at 0% biaxial strain", "1000 over the static permittivity normal to the film": {"r²SCAN+rVV10": -2.2, "PBEsol": -2.2, "LDA": -2.4, "methods_agree_on_the_sign": "yes"}, "1000 over the mean static permittivity": {"r²SCAN+rVV10": 2.0, "PBEsol": 2.1, "LDA": 2.2, "methods_agree_on_the_sign": "yes"}, "the permittivity between fields of ±1 MV/cm normal to the film": {"r²SCAN+rVV10": 1.5, "PBEsol": 2.1, "LDA": 2.0, "methods_agree_on_the_sign": "yes"}, "the gap, in eV": {"r²SCAN+rVV10": 0.03, "PBEsol": 0.01, "LDA": 0.02, "HSE06": 0.04, "dielectric-dependent hybrid": 0.03, "methods_agree_on_the_sign": "too close to tell"}}, "wholly_in_r²SCAN+rVV10": {"method": "The same structure and force constants, with r²SCAN+rVV10's own optical permittivity and Born charges, from finite fields on a k-mesh of their own. In tests in PBEsol, such meshes made the optical permittivity 2 to 3% too low.", "static_permittivity_along_a_b_c": [23.4, 24.7, 28.1], "optical_permittivity_along_a_b_c": [4.07, 4.04, 4.09]}, "r²SCAN+rVV10_structure": {"cell_A": [[4.021, 0.0, 4.106], [-4.048, 0.0, 4.106], [0.0, -8.069, 0.0]], "fractional_positions": {"Sr": "0.9945 0.9734 0.5000; 0.0055 0.0266 0.0000; 0.5062 0.4740 0.5000; 0.4938 0.5260 0.0000", "Hf": "0.0000 0.5000 0.7500; 0.0000 0.5000 0.2500; 0.5000 0.0000 0.7500; 0.5000 0.0000 0.2500", "O": "0.0738 0.5076 0.5000; 0.9262 0.4924 0.0000; 0.2813 0.2812 0.7926; 0.4267 0.0228 0.5000; 0.2813 0.2812 0.2074; 0.5733 0.9772 0.0000; 0.2187 0.7814 0.7843; 0.2187 0.7814 0.2157; 0.7813 0.2186 0.7157; 0.7187 0.7188 0.7074; 0.7813 0.2186 0.2843; 0.7187 0.7188 0.2926"}}, "run_times": ["a search with the learned potential PET-MAD, 2 runs (20 atoms): 61 to 74 s each on 16 vCPUs (AMD EPYC).", "PBEsol relaxation in VASP, 5 runs (20 atoms): 121 to 271 s each on 16 vCPUs (AMD EPYC, Intel Xeon).", "PBEsol forces on displaced atoms in VASP, 5 runs (20 atoms): 451 to 912 s each on 16 vCPUs (AMD EPYC, Intel Xeon).", "r²SCAN+rVV10 relaxation in VASP, 2 runs (20 atoms): 405 to 967 s each on 16 vCPUs (AMD EPYC).", "PBEsol permittivity and Born charges by perturbation theory in VASP, 3 runs (20 atoms): 528 to 581 s each on 16 vCPUs (AMD EPYC).", "r²SCAN+rVV10 forces on displaced atoms in VASP, 6 runs (20 atoms): 483 to 811 s each on 16 vCPUs (AMD EPYC, Intel Xeon).", "r²SCAN+rVV10 relaxation under constant forces in VASP (20 atoms): 607 s on 16 vCPUs (AMD EPYC).", "r²SCAN+rVV10 levels on a fine mesh in VASP (20 atoms): 361 s on 16 vCPUs (AMD EPYC).", "PBEsol relaxation under constant forces in VASP (20 atoms): 204 s on 16 vCPUs (AMD EPYC).", "PBEsol levels on a fine mesh in VASP, 3 runs (20 atoms): 229 to 262 s each on 16 vCPUs (AMD EPYC).", "LDA relaxation in VASP, 2 runs (20 atoms): 104 to 301 s each on 16 vCPUs (AMD EPYC).", "LDA forces on displaced atoms in VASP, 4 runs (20 atoms): 120 to 620 s each on 16 vCPUs (AMD EPYC).", "LDA permittivity and Born charges by perturbation theory in VASP (20 atoms): 454 s on 16 vCPUs (Intel Xeon).", "LDA relaxation under constant forces in VASP (20 atoms): 200 s on 16 vCPUs (AMD EPYC).", "LDA levels on a fine mesh in VASP (20 atoms): 144 s on 16 vCPUs (AMD EPYC).", "HSE06 single point in VASP, 2 runs (20 atoms): 617 to 683 s each on 32 vCPUs (AMD EPYC).", "dielectric-dependent hybrid single point in VASP (20 atoms): 630 s on 32 vCPUs (AMD EPYC).", "r²SCAN+rVV10 permittivity and Born charges in finite fields in VASP (20 atoms): 1,018 s on 32 vCPUs (AMD EPYC)."]}